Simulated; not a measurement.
{"material": "monolayer MoTe₂ on Pd(111)", "family": "contacts to monolayer semiconductors", "design": {"channel": "MoTe2", "contact": "Pd", "face": null}, "system": "monolayer MoTe₂ on Pd(111)", "channel": "MoTe₂", "contact": "Pd", "contact_structure": "fcc", "contact_face": "(111)", "method": "One unstrained sheet on a slab of the contact, relaxed in r²SCAN+rVV10 by our DFT code, with 0.1 eV of Gaussian smearing, from a structure that the learned potential PET-MAD had chosen and relaxed. The free sheet's HSE06 band edges, with spin–orbit shifts from r²SCAN in VASP, are placed by the electrostatic potential at the sheet's innermost atoms. The values are the cells' weighted mean.", "check_against_measurements": {"summary": "Against published spectra of 18 monolayers on clean conductors (such as those of Bruix et al.), hole barriers were 0.20 eV off (root mean square, and 0.64 at worst), and the change from one channel to another 0.13 eV off, while three monolayer transistors' electron barriers (Xing et al. and Liu et al.) were 0.16 to 0.63 eV under the calculated ones. The change from one contact to another is much less sure: in those spectra it was 0.23 eV off, no better than predicting no change (0.20), and in devices, mostly of thicker flakes that were calculated as one sheet, it was 0.34 eV off against 0.42, a gain that rests on one laboratory's series, with only 5 of 14 large calculated changes measured at half their size or more. One more measured contact gave no result, as its relaxation didn't settle. A later comparison, with one spectrum each of MoSSe, WSSe, PtTe₂, phosphorene, arsenene and PbI₂ (such as that of Sakano et al.), was worse: their hole barriers were 0.38 eV off (0.73 for phosphorene), and a change of channel 0.41 eV, against 0.73 for predicting none. Beyond those, only the dichalcogenides of Mo and W, PtSe₂, InSe and GaSe were compared. The other properties, the metallic compounds and most of the other contacts weren't.", "properties": {"electron barrier": {"bar": "missed, with an error of 0.23 eV in a change of contact in spectra, against 0.20 for predicting no change, though it met the bar in devices and, over all the spectra, for a change of channel", "least_change_taken_as_resolved": "0.45 eV"}, "hole barrier": {"bar": "missed, with an error of 0.23 eV in a change of contact in spectra, against 0.20 for predicting no change, though it met the bar in devices and, over all the spectra, for a change of channel", "least_change_taken_as_resolved": "0.45 eV"}}, "failed": {"a barrier's change between two contacts, against spectra": "an error in a change of 0.23 eV, against a bar of 0.40 and 0.20 for predicting no change, though it beat that against devices"}}, "limits": "This is an ideal, clean and static contact to an undoped sheet, unlike a metal that is evaporated straight onto one. The free sheet's edges are moved rigidly, which leaves out the contact's screening of the gap and the mixing of their states. Barriers read from transistors can be far lower. Only pure Fe, Co and Ni have spin, and no charge density wave is looked for. The sheet can shift one thin slab's work function by up to about 0.3 eV.", "caution": "Some of these results are doubtful; see the notes after them.", "definitions": "The electron barrier is the sheet's conduction edge less the Fermi level, and the hole barrier the Fermi level less its valence edge. The spacing is between the two facing planes of atoms. The work of separation parts the two without letting either relax.", "free_sheet": {"structure": "2H", "lattice_A": [3.539, 3.539], "ionisation_energy_eV": 5.079, "electron_affinity_eV": 3.703}, "values": {"electron_barrier_eV": 0.893, "hole_barrier_eV": 0.482, "work_function_of_slab_underside_eV": 5.374, "vacuum_level_change_on_adding_sheet_eV": -0.857, "rigid_work_of_separation_J_per_m2": 1.59, "spacing_between_outer_planes_A": 2.431}, "cells": [{"contact_thickness": "4 planes", "contact_strains": [-0.0172, -0.0172], "area_A2": 75.92, "weight": 0.5, "values": {"electron_barrier_eV": 0.913, "hole_barrier_eV": 0.463, "work_function_of_slab_underside_eV": 5.39, "vacuum_level_change_on_adding_sheet_eV": -0.848, "rigid_work_of_separation_J_per_m2": 1.575, "spacing_between_outer_planes_A": 2.436}, "largest_force_eV_per_A": 0.004, "structure_from_learned_potential": {"cell_A": [[-1.769, 9.194, 0.0], [-7.078, -6.129, 0.0], [0.0, 0.0, 26.981]], "symbols": ["Mo", "Te", "Te", "Mo", "Te", "Te", "Mo", "Te", "Te", "Mo", "Te", "Te", "Mo", "Te", "Te", "Mo", "Te", "Te", "Mo", "Te", "Te", "Pd", "Pd", "Pd", "Pd", "Pd", "Pd", "Pd", "Pd", "Pd", "Pd", "Pd", "Pd", "Pd", "Pd", "Pd", "Pd", "Pd", "Pd", "Pd", "Pd", "Pd", "Pd", "Pd", "Pd", "Pd", "Pd", "Pd", "Pd", "Pd", "Pd", "Pd", "Pd", "Pd", "Pd", "Pd", "Pd", "Pd", "Pd", "Pd", "Pd", "Pd", "Pd", "Pd", "Pd", "Pd", "Pd", "Pd", "Pd"], "positions_A": [[-7.374, 2.593, 18.173], [-7.357, 4.629, 19.973], [-7.368, 4.638, 16.339], [-9.128, 5.656, 18.207], [-9.125, 7.713, 19.981], [-9.149, 7.698, 16.422], [-5.616, 5.681, 18.17], [-5.604, 7.703, 19.973], [-5.604, 7.701, 16.288], [-7.349, 8.73, 18.171], [-7.388, 10.759, 19.974], [-7.376, 10.764, 16.33], [-2.064, 5.679, 18.204], [-2.064, 7.719, 19.975], [-2.069, 7.709, 16.332], [-3.845, 8.7, 18.172], [-3.837, 10.751, 19.978], [-3.837, 10.777, 16.429], [-5.622, 11.784, 18.204], [-5.616, 13.843, 19.979], [-5.594, 13.83, 16.419], [-0.005, -0.001, 13.95], [-0.879, 4.599, 13.897], [-1.773, 2.044, 13.899], [-2.663, -0.506, 13.938], [-3.534, -3.054, 13.941], [-2.651, 6.649, 13.923], [-3.539, 4.096, 13.898], [-4.429, 1.538, 13.922], [-5.306, -1.025, 13.938], [-6.19, -3.578, 13.917], [-6.195, 3.585, 13.958], [-7.072, 1.024, 13.947], [-7.372, 2.554, 11.611], [-6.488, -2.043, 11.611], [-0.295, 1.532, 11.611], [-1.18, -1.022, 11.611], [-3.834, 5.619, 11.611], [-1.18, 6.129, 11.611], [-2.064, 3.576, 11.611], [-2.949, 1.022, 11.611], [-3.834, -1.532, 11.611], [-4.718, -4.086, 11.611], [-4.718, 3.065, 11.611], [-5.603, 0.511, 11.611], [-5.898, 2.043, 9.314], [-5.013, -2.554, 9.314], [-7.667, 4.086, 9.314], [-1.474, 7.662, 9.314], [-2.359, 5.108, 9.314], [-6.783, -0.511, 9.314], [-0.59, 3.065, 9.314], [-1.474, 0.511, 9.314], [-2.359, -2.043, 9.314], [-5.013, 4.597, 9.314], [-3.244, 2.554, 9.314], [-4.129, 0.0, 9.314], [-4.424, 1.532, 7.0], [-5.308, 6.129, 7.0], [-6.193, 3.576, 7.0], [-7.078, 1.022, 7.0], [-0.885, 4.597, 7.0], [-5.308, -1.022, 7.0], [-6.193, -3.576, 7.0], [0.0, 0.0, 7.0], [-2.654, 6.64, 7.0], [-3.539, 4.086, 7.0], [-1.769, 2.043, 7.0], [-2.654, -0.511, 7.0]]}, "structure_after_dft": {"cell_A": [[-1.769, 9.194, 0.0], [-7.078, -6.129, 0.0], [0.0, 0.0, 26.981]], "symbols": ["Mo", "Te", "Te", "Mo", "Te", "Te", "Mo", "Te", "Te", "Mo", "Te", "Te", "Mo", "Te", "Te", "Mo", "Te", "Te", "Mo", "Te", "Te", "Pd", "Pd", "Pd", "Pd", "Pd", "Pd", "Pd", "Pd", "Pd", "Pd", "Pd", "Pd", "Pd", "Pd", "Pd", "Pd", "Pd", "Pd", "Pd", "Pd", "Pd", "Pd", "Pd", "Pd", "Pd", "Pd", "Pd", "Pd", "Pd", "Pd", "Pd", "Pd", "Pd", "Pd", "Pd", "Pd", "Pd", "Pd", "Pd", "Pd", "Pd", "Pd", "Pd", "Pd", "Pd", "Pd", "Pd", "Pd"], "positions_A": [[-7.376, 2.59, 18.16], [-7.365, 4.629, 19.96], [-7.378, 4.625, 16.333], [-9.129, 5.642, 18.175], [-9.126, 7.705, 19.948], [-9.146, 7.697, 16.411], [-5.632, 5.675, 18.146], [-5.606, 7.7, 19.951], [-5.606, 7.699, 16.294], [-7.344, 8.738, 18.147], [-7.385, 10.76, 19.961], [-7.382, 10.773, 16.328], [-2.061, 5.676, 18.174], [-2.067, 7.709, 19.961], [-2.057, 7.7, 16.328], [-3.838, 8.686, 18.146], [-3.842, 10.747, 19.947], [-3.838, 10.768, 16.415], [-5.629, 11.784, 18.174], [-5.618, 13.843, 19.949], [-5.602, 13.83, 16.407], [-0.008, -0.005, 13.95], [-0.874, 4.591, 13.899], [-1.782, 2.039, 13.899], [-2.671, -0.508, 13.923], [-3.528, -3.052, 13.926], [-2.647, 6.654, 13.919], [-3.537, 4.101, 13.899], [-4.437, 1.534, 13.916], [-5.302, -1.036, 13.926], [-6.186, -3.587, 13.914], [-6.194, 3.585, 13.957], [-7.069, 1.02, 13.952], [-7.372, 2.554, 11.605], [-6.488, -2.043, 11.605], [-0.295, 1.532, 11.605], [-1.18, -1.022, 11.605], [-3.834, 5.619, 11.605], [-1.18, 6.129, 11.605], [-2.064, 3.576, 11.605], [-2.949, 1.022, 11.605], [-3.834, -1.532, 11.605], [-4.718, -4.086, 11.605], [-4.718, 3.065, 11.605], [-5.603, 0.511, 11.605], [-5.898, 2.043, 9.32], [-5.013, -2.554, 9.32], [-7.667, 4.086, 9.32], [-1.474, 7.662, 9.32], [-2.359, 5.108, 9.32], [-6.783, -0.511, 9.32], [-0.59, 3.065, 9.32], [-1.474, 0.511, 9.32], [-2.359, -2.043, 9.32], [-5.013, 4.597, 9.32], [-3.244, 2.554, 9.32], [-4.129, 0.0, 9.32], [-4.424, 1.532, 7.022], [-5.308, 6.129, 7.022], [-6.193, 3.576, 7.022], [-7.078, 1.022, 7.022], [-0.885, 4.597, 7.022], [-5.308, -1.022, 7.022], [-6.193, -3.576, 7.022], [0.0, 0.0, 7.022], [-2.654, 6.64, 7.022], [-3.539, 4.086, 7.022], [-1.769, 2.043, 7.022], [-2.654, -0.511, 7.022]]}}, {"contact_thickness": "5 planes", "contact_strains": [-0.0172, -0.0172], "area_A2": 75.92, "weight": 0.5, "values": {"electron_barrier_eV": 0.874, "hole_barrier_eV": 0.502, "work_function_of_slab_underside_eV": 5.359, "vacuum_level_change_on_adding_sheet_eV": -0.866, "rigid_work_of_separation_J_per_m2": 1.605, "spacing_between_outer_planes_A": 2.426}, "largest_force_eV_per_A": 0.038, "structure_from_learned_potential": {"cell_A": [[-1.769, 9.194, 0.0], [-7.078, -6.129, 0.0], [0.0, 0.0, 29.279]], "symbols": ["Mo", "Te", "Te", "Mo", "Te", "Te", "Mo", "Te", "Te", "Mo", "Te", "Te", "Mo", "Te", "Te", "Mo", "Te", "Te", "Mo", "Te", "Te", "Pd", "Pd", "Pd", "Pd", "Pd", "Pd", "Pd", "Pd", "Pd", "Pd", "Pd", "Pd", "Pd", "Pd", "Pd", "Pd", "Pd", "Pd", "Pd", "Pd", "Pd", "Pd", "Pd", "Pd", "Pd", "Pd", "Pd", "Pd", "Pd", "Pd", "Pd", "Pd", "Pd", "Pd", "Pd", "Pd", "Pd", "Pd", "Pd", "Pd", "Pd", "Pd", "Pd", "Pd", "Pd", "Pd", "Pd", "Pd", "Pd", "Pd", "Pd", "Pd", "Pd", "Pd", "Pd", "Pd", "Pd", "Pd", "Pd", "Pd"], "positions_A": [[-7.372, 2.594, 20.47], [-7.354, 4.629, 22.271], [-7.364, 4.638, 18.636], [-9.124, 5.656, 20.504], [-9.122, 7.714, 22.279], [-9.145, 7.698, 18.72], [-5.613, 5.681, 20.468], [-5.601, 7.703, 22.271], [-5.602, 7.701, 18.586], [-7.346, 8.73, 20.469], [-7.385, 10.76, 22.272], [-7.373, 10.764, 18.629], [-2.061, 5.68, 20.502], [-2.062, 7.72, 22.273], [-2.066, 7.709, 18.629], [-3.842, 8.7, 20.47], [-3.834, 10.751, 22.276], [-3.834, 10.778, 18.726], [-5.619, 11.785, 20.502], [-5.613, 13.844, 22.277], [-5.59, 13.831, 18.717], [-0.005, -0.001, 16.247], [-0.879, 4.598, 16.195], [-1.773, 2.044, 16.196], [-2.662, -0.506, 16.235], [-3.534, -3.055, 16.239], [-2.651, 6.649, 16.221], [-3.539, 4.096, 16.196], [-4.429, 1.538, 16.22], [-5.306, -1.025, 16.236], [-6.19, -3.578, 16.215], [-6.195, 3.584, 16.256], [-7.072, 1.024, 16.245], [-7.372, 2.554, 13.907], [-6.488, -2.043, 13.907], [-0.295, 1.532, 13.907], [-1.18, -1.022, 13.907], [-3.834, 5.619, 13.907], [-1.18, 6.129, 13.907], [-2.064, 3.576, 13.907], [-2.949, 1.022, 13.907], [-3.834, -1.532, 13.907], [-4.718, -4.086, 13.907], [-4.718, 3.065, 13.907], [-5.603, 0.511, 13.907], [-5.898, 2.043, 11.607], [-5.013, -2.554, 11.607], [-7.667, 4.086, 11.607], [-1.474, 7.662, 11.607], [-2.359, 5.108, 11.607], [-6.783, -0.511, 11.607], [-0.59, 3.065, 11.607], [-1.474, 0.511, 11.607], [-2.359, -2.043, 11.607], [-5.013, 4.597, 11.607], [-3.244, 2.554, 11.607], [-4.129, 0.0, 11.607], [-4.424, 1.532, 9.315], [-5.308, 6.129, 9.315], [-6.193, 3.576, 9.315], [-7.078, 1.022, 9.315], [-0.885, 4.597, 9.315], [-5.308, -1.022, 9.315], [-6.193, -3.576, 9.315], [0.0, 0.0, 9.315], [-2.654, 6.64, 9.315], [-3.539, 4.086, 9.315], [-1.769, 2.043, 9.315], [-2.654, -0.511, 9.315], [-2.949, 1.022, 7.0], [-3.834, 5.619, 7.0], [-4.718, 3.065, 7.0], [-5.603, 0.511, 7.0], [-6.488, -2.043, 7.0], [-3.834, -1.532, 7.0], [-6.488, 5.108, 7.0], [-7.372, 2.554, 7.0], [-1.18, 6.129, 7.0], [-2.064, 3.576, 7.0], [-0.295, 1.532, 7.0], [-1.18, -1.022, 7.0]]}, "structure_after_dft": {"cell_A": [[-1.769, 9.194, 0.0], [-7.078, -6.129, 0.0], [0.0, 0.0, 29.279]], "symbols": ["Mo", "Te", "Te", "Mo", "Te", "Te", "Mo", "Te", "Te", "Mo", "Te", "Te", "Mo", "Te", "Te", "Mo", "Te", "Te", "Mo", "Te", "Te", "Pd", "Pd", "Pd", "Pd", "Pd", "Pd", "Pd", "Pd", "Pd", "Pd", "Pd", "Pd", "Pd", "Pd", "Pd", "Pd", "Pd", "Pd", "Pd", "Pd", "Pd", "Pd", "Pd", "Pd", "Pd", "Pd", "Pd", "Pd", "Pd", "Pd", "Pd", "Pd", "Pd", "Pd", "Pd", "Pd", "Pd", "Pd", "Pd", "Pd", "Pd", "Pd", "Pd", "Pd", "Pd", "Pd", "Pd", "Pd", "Pd", "Pd", "Pd", "Pd", "Pd", "Pd", "Pd", "Pd", "Pd", "Pd", "Pd", "Pd"], "positions_A": [[-7.375, 2.59, 20.437], [-7.362, 4.63, 22.236], [-7.374, 4.625, 18.615], [-9.128, 5.643, 20.453], [-9.125, 7.706, 22.226], [-9.145, 7.696, 18.691], [-5.628, 5.675, 20.424], [-5.603, 7.7, 22.227], [-5.604, 7.699, 18.575], [-7.344, 8.736, 20.424], [-7.383, 10.76, 22.236], [-7.381, 10.771, 18.609], [-2.058, 5.676, 20.451], [-2.066, 7.711, 22.236], [-2.056, 7.702, 18.609], [-3.836, 8.689, 20.424], [-3.84, 10.749, 22.225], [-3.836, 10.77, 18.695], [-5.626, 11.784, 20.452], [-5.615, 13.843, 22.226], [-5.598, 13.828, 18.688], [-0.01, -0.008, 16.242], [-0.872, 4.589, 16.183], [-1.785, 2.037, 16.183], [-2.674, -0.508, 16.218], [-3.528, -3.052, 16.222], [-2.645, 6.654, 16.208], [-3.537, 4.103, 16.184], [-4.44, 1.535, 16.204], [-5.303, -1.039, 16.221], [-6.187, -3.592, 16.202], [-6.196, 3.586, 16.25], [-7.068, 1.019, 16.246], [-7.372, 2.554, 13.899], [-6.488, -2.043, 13.899], [-0.295, 1.532, 13.899], [-1.18, -1.022, 13.899], [-3.834, 5.619, 13.899], [-1.18, 6.129, 13.899], [-2.064, 3.576, 13.899], [-2.949, 1.022, 13.899], [-3.834, -1.532, 13.899], [-4.718, -4.086, 13.899], [-4.718, 3.065, 13.899], [-5.603, 0.511, 13.899], [-5.898, 2.043, 11.612], [-5.013, -2.554, 11.612], [-7.667, 4.086, 11.612], [-1.474, 7.662, 11.612], [-2.359, 5.108, 11.612], [-6.783, -0.511, 11.612], [-0.59, 3.065, 11.612], [-1.474, 0.511, 11.612], [-2.359, -2.043, 11.612], [-5.013, 4.597, 11.612], [-3.244, 2.554, 11.612], [-4.129, 0.0, 11.612], [-4.424, 1.532, 9.331], [-5.308, 6.129, 9.331], [-6.193, 3.576, 9.331], [-7.078, 1.022, 9.331], [-0.885, 4.597, 9.331], [-5.308, -1.022, 9.331], [-6.193, -3.576, 9.331], [0.0, 0.0, 9.331], [-2.654, 6.64, 9.331], [-3.539, 4.086, 9.331], [-1.769, 2.043, 9.331], [-2.654, -0.511, 9.331], [-2.949, 1.022, 7.042], [-3.834, 5.619, 7.042], [-4.718, 3.065, 7.042], [-5.603, 0.511, 7.042], [-6.488, -2.043, 7.042], [-3.834, -1.532, 7.042], [-6.488, 5.108, 7.042], [-7.372, 2.554, 7.042], [-1.18, 6.129, 7.042], [-2.064, 3.576, 7.042], [-0.295, 1.532, 7.042], [-1.18, -1.022, 7.042]]}}], "notes_on_the_results": {"notes": ["the sheet is chemically bound, by over 1 J/m², so mixed states may lie in its gap, and the barriers only say where the free sheet's edges would lie"]}, "run_times": ["starting structure from the learned potential PET-MAD, 2 runs (69 to 81 atoms): 36 to 46 s each on 16 vCPUs (AMD EPYC).", "r²SCAN+rVV10 relaxation in our DFT code, 2 runs (69 to 81 atoms): 283 to 297 s each on 16 vCPUs (AMD EPYC).", "r²SCAN+rVV10 single point in our DFT code, 2 runs (69 to 81 atoms): 182 to 205 s each on 60 vCPUs (AMD EPYC).", "r²SCAN+rVV10 single points on the whole and its two parts in our DFT code, 2 runs (69 to 81 atoms): 270 to 428 s each on 16 vCPUs (Intel Xeon)."]}